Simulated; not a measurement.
{"material": "Fd-3m HfW₂(111) on Fd-3m HfMo₂(111)", "family": "joints between two conductors", "design": {"substrate": "HfMo2", "film": "HfW2", "fit": 1}, "method": "One abrupt interface between two stoichiometric slabs in vacuum, at 0 K, with the film strained to the substrate. Indices are on the axes of each space group's standard setting. Each crystal was relaxed beforehand in r²SCAN+rVV10 in VASP. The learned potential PET-MAD ranked its faces and endings, and with D3 chose the arrangement, and but for magnetic metals and some other magnets set the film's thinning and inner displacements and each slab's far face, which DFT holds as they are. r²SCAN+rVV10 in our DFT code (PAW, 480 eV, dipole correction) relaxed up to 6 Å on each side of the interface, and the same atoms of each slab alone, for up to three pairs of endings. The values are those of the pair with the highest work of separation less the cost of its two cuts, which is the potential's less what the bare slabs gain in DFT.", "check_against_measurements": {"summary": "The works were compared with published values for 30 pairs. The 6 pairs of solid elements, whose values rest on estimated surface energies, were 0.27 J/m² off (root mean square), but the 24 of a metal on a carbide, nitride or boride, mostly measured as liquid drops and then raised by 28% (the median by which the solid metals' calculated surface energies exceed their liquids' measured surface tensions), were 1.3 J/m² too high on average, and their differences hardly beat predicting none (1.15 against 1.26 J/m²). The work functions of 41 faces, nearly all of elements, were 0.31 eV off, and 0.11 eV too low on average. Works between other compounds, and the distance, are unchecked. About a fifth of the library was added after this comparison: most of its magnets, ordered alloys and semimetals, every crystal of over 24 atoms, and those with Pr, Nd or a noble gas.", "properties": {"work of separation": {"bar": "missed, with an error in a change of 1.18 J/m², against a bar of 0.45 and 1.44 for predicting no change", "least_change_taken_as_resolved": "1.45 J/m²"}, "contact potential": {"bar": "missed, with an error in a change of 0.41 eV, against a bar of 0.30 and 0.82 for predicting no change", "least_change_taken_as_resolved": "0.45 eV"}}}, "warnings": ["Nothing tests how far the two crystals would react in time, or whether this interface could be grown. Other faces, endings or oxygen contents can give very different values."], "substrate": {"formula": "HfMo2", "space_group": "Fd-3m", "lattice_lengths_A": [7.535, 7.535, 7.535], "face": "(111)", "cells_in_the_ending": 1, "outer_planes_before_relaxing": "Hf, Mo at 0.5 Å, Hf at 1.1 Å, Mo₃ at 2.7 Å", "on_the_relaxed_bare_face": "each element's outermost atom lies at a depth of 0.0 Å for Hf and 0.5 Å for Mo", "bare_work_function_eV": 3.71}, "film": {"formula": "HfW2", "space_group": "Fd-3m", "lattice_lengths_A": [7.558, 7.558, 7.558], "face": "(111)", "cells_in_the_ending": 1, "outer_planes_before_relaxing": "W₃, Hf at 1.6 Å, W at 2.2 Å, Hf at 2.7 Å", "on_the_relaxed_bare_face": "each element's outermost atom lies at a depth of 0.0 Å for W and 1.5 Å for Hf", "note": "The lattice lengths are the unstrained crystal's, and the bare levels the strained film's.", "bare_work_function_eV": 5.14}, "fit": "1 cell of HfW₂(111) on 1 of HfMo₂(111), with [01-1] along [10-1], in 24.6 Å² and 36 atoms; the film is strained by −0.3% and −0.3% in the plane and +0.3% along its normal", "values": {"work_of_separation_J_per_m2": 7.22, "shortest_distance_across_A": 2.67, "contact_potential_eV": 1.43}, "standard_errors": {"work_of_separation_J_per_m2": 0.2, "contact_potential_eV": 1.21, "shortest_distance_across_A": 0.01}, "definitions": {"work_of_separation_J_per_m2": "The energy to part the interface into two relaxed slabs, with the film still strained.", "shortest_distance_across_A": "The shortest distance between an atom of the substrate and one of the film.", "contact_potential_eV": "The film's work function less the substrate's, on the bare faces that join.", "standard_errors": "Rough allowances for tied endings, a field in a slab, charge in r²SCAN's bands or a semimetal's gap on the k-mesh. They aren't statistical, and leave out the method's own error."}, "search": ["the learned potential PET-MAD, with D3's dispersion, relaxed 126 placings of 9 pairs of endings, and has a work of separation of 6.92 J/m² for this one", "HfMo₂ ends, before relaxing and in one cell of its face, in Hf, Mo at 0.5 Å, Hf at 1.1 Å, Mo₃ at 2.7 Å", "HfW₂ ends, before relaxing and in one cell of its face, in W₃, Hf at 1.6 Å, W at 2.2 Å, Hf at 2.7 Å"], "other_endings": ["in the same DFT with HfMo₂ ending in Mo₃, Hf at 1.6 Å, Mo at 2.2 Å, Hf at 2.7 Å and HfW₂ ending in Hf, W at 0.5 Å, Hf at 1.1 Å, W₃ at 2.7 Å, which ranks 0.34 J/m² behind: contact potential −0.99 eV and work of separation 6.83 J/m², with a bare work function of 4.75 eV for HfMo₂, a bare work function of 3.76 eV for HfW₂ and W–Mo nearest across (its joined cell's furthest atom, of Mo, moved 0.03 Å)", "in the same DFT with HfMo₂ ending in Mo₃, Hf at 1.6 Å, Mo at 2.2 Å, Hf at 2.7 Å, which ranks 1.25 J/m² behind: contact potential +0.39 eV and work of separation 5.93 J/m², with a bare work function of 4.75 eV for HfMo₂ and W–Mo nearest across (its joined cell's furthest atom, of Mo, moved 1.77 Å; less sure, for a rearranged joined cell)", "another pair of endings ties with the first, in this ranking or in the potential's alone, so its values could have come first"], "bonding": "shortest distance across 2.67 Å (W–Mo, the film's atom first); contacts within 1.17 times their covalent radii and 0.7 Å of both atoms' shortest: W–Mo 12.2 per nm² at 2.67–2.68 Å, W–Hf 36.6 per nm² at 3.11–3.12 Å, Hf–Hf 4.1 per nm² at 3.26 Å", "structure": {"cell_A": [[5.328, 0.0, 0.0], [-2.664, 4.614, 0.0], [0.0, 0.0, 38.4]], "symbols": "Mo Mo Mo Hf Mo Hf Mo Mo Mo Hf Mo Hf Mo Mo Mo Hf Mo Hf Hf W Hf W W W Hf W Hf W W W Hf W Hf W W W", "substrate_atoms": 18, "positions_from_the_learned_potential_A": [[4.04, 0.74, 7.13], [1.29, 0.74, 7.13], [2.66, 3.13, 7.14], [-0.0, 3.08, 8.61], [2.66, 1.54, 9.19], [5.33, 0.0, 9.73], [1.33, 2.31, 11.33], [-1.33, 2.31, 11.33], [-0.0, 4.61, 11.32], [-0.0, 0.0, 12.94], [0.0, 3.07, 13.48], [2.66, 1.53, 14.02], [-1.33, 3.83, 15.63], [1.33, 3.83, 15.63], [-0.0, 1.53, 15.63], [2.66, 1.53, 17.25], [2.66, 4.6, 17.79], [-0.01, 3.06, 18.33], [-0.01, 3.07, 31.27], [2.65, 4.61, 30.85], [2.66, 1.53, 30.34], [-0.01, 1.53, 28.72], [-1.34, 3.83, 28.72], [1.32, 3.83, 28.72], [2.65, 1.53, 27.08], [-0.01, 3.06, 26.54], [2.65, 4.6, 25.99], [-0.01, 4.6, 24.35], [1.32, 2.29, 24.35], [3.99, 2.29, 24.35], [2.65, 4.6, 22.7], [2.66, 1.52, 22.15], [-0.01, 3.06, 21.61], [2.66, 3.06, 19.97], [3.99, 0.75, 19.96], [1.33, 0.75, 19.96]], "relaxed_positions_A": [[4.04, 0.74, 7.13], [1.29, 0.74, 7.13], [2.66, 3.13, 7.14], [-0.0, 3.08, 8.61], [2.66, 1.54, 9.19], [5.33, 0.0, 9.73], [1.33, 2.31, 11.33], [-1.33, 2.31, 11.33], [-0.0, 4.61, 11.32], [0.0, 0.0, 12.94], [-0.0, 3.07, 13.5], [2.66, 1.54, 14.04], [-1.33, 3.84, 15.67], [1.33, 3.84, 15.67], [-0.0, 1.53, 15.67], [2.66, 1.53, 17.31], [2.66, 4.61, 17.83], [-0.0, 3.07, 18.4], [-0.01, 3.07, 31.31], [2.66, 4.61, 30.89], [2.66, 1.54, 30.38], [-0.0, 1.53, 28.76], [-1.34, 3.84, 28.76], [1.33, 3.84, 28.76], [2.66, 1.53, 27.12], [-0.01, 3.07, 26.58], [2.66, 4.61, 26.03], [-0.01, 4.61, 24.39], [1.32, 2.3, 24.39], [3.99, 2.3, 24.39], [2.66, 4.61, 22.75], [2.66, 1.53, 22.2], [-0.01, 3.07, 21.66], [2.66, 3.07, 20.02], [3.99, 0.76, 20.02], [1.33, 0.76, 20.02]], "largest_force_eV_per_A": 0.008}, "run_times": ["structure search with the learned potential PET-MAD and D3 (36 atoms): 162 s on 16 vCPUs (Intel Xeon).", "r²SCAN+rVV10 relaxation of a slab in our DFT code, 7 runs (18 to 36 atoms): 35 to 89 s each on 16 vCPUs (AMD EPYC, Intel Xeon).", "r²SCAN+rVV10 single point of a slab in our DFT code, 7 runs (18 to 36 atoms): 21 to 125 s each on 16 vCPUs (AMD EPYC)."]}